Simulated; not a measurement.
{"formula": "Ba7Fe5Ge2O20", "space_group": "R-3m", "property": "electric field gradients and quadrupole couplings", "method": {"name": "r²SCAN+U (U = 2.5 eV on Fe)", "program": "dft", "known_error": "In our tests on 74 crystals, none a known magnet or with a U, 83 quadrupole couplings lay typically 10% from the measured ones, but small ones can be far off, and in four salts with nearly degenerate d orbitals Fe's Mössbauer splittings were mostly 1.6 to 3 times too large."}, "notes": ["The gradients are for atoms at rest. Vzz is the tensor's principal value of largest size. A coupling is the size of eQVzz/h, for the isotope's tabulated quadrupole moment Q (Stone, IAEA, INDC(NDS)-0833, 2021). A site's number counts its element's sites in the structure's order.", "The remaining notes are on the crystal's structure and ground state.", "r²SCAN+U can choose the wrong magnetic order, or give one to a crystal that really has none."], "caution": "Some of these results are doubtful; see the notes after them.", "values": {"sites": {"Ba1": {"Vzz_1e21_V_per_m2": -13.3, "asymmetry": 0.0, "isotope": "137Ba", "quadrupole_coupling_size_MHz": 76.1, "highest_NQR_line_MHz": 38.0}, "Ba2": {"Vzz_1e21_V_per_m2": 4.81, "asymmetry": 0.0, "isotope": "137Ba", "quadrupole_coupling_size_MHz": 27.4, "highest_NQR_line_MHz": 13.7}, "Ba3": {"Vzz_1e21_V_per_m2": 11.5, "asymmetry": 0.0, "isotope": "137Ba", "quadrupole_coupling_size_MHz": 65.4, "highest_NQR_line_MHz": 32.7}, "Ba4": {"Vzz_1e21_V_per_m2": -7.03, "asymmetry": 0.0, "isotope": "137Ba", "quadrupole_coupling_size_MHz": 40.1, "highest_NQR_line_MHz": 20.1}, "Fe1": {"Vzz_1e21_V_per_m2": 0.01}, "Fe2": {"Vzz_1e21_V_per_m2": 1.16, "asymmetry": 0.0}, "Fe3": {"Vzz_1e21_V_per_m2": 1.36, "asymmetry": 0.0}, "Ge": {"Vzz_1e21_V_per_m2": -8.19, "asymmetry": 0.0, "isotope": "73Ge", "quadrupole_coupling_size_MHz": 38.8, "highest_NQR_line_MHz": 6.47}, "O1": {"Vzz_1e21_V_per_m2": 9.09, "asymmetry": 0.0, "Vzz_axis": "along c (towards a neighbouring Ge)", "isotope": "17O", "quadrupole_coupling_size_MHz": 5.63, "highest_NQR_line_MHz": 1.69}, "O2": {"Vzz_1e21_V_per_m2": 9.6, "asymmetry": 0.4, "isotope": "17O", "quadrupole_coupling_size_MHz": 5.95, "highest_NQR_line_MHz": 1.73}, "O3": {"Vzz_1e21_V_per_m2": 9.93, "asymmetry": 0.08, "Vzz_axis": "towards a neighbouring Fe", "isotope": "17O", "quadrupole_coupling_size_MHz": 6.15, "highest_NQR_line_MHz": 1.84}, "O4": {"Vzz_1e21_V_per_m2": 10.1, "asymmetry": 0.07, "Vzz_axis": "towards a neighbouring Ge", "isotope": "17O", "quadrupole_coupling_size_MHz": 6.27, "highest_NQR_line_MHz": 1.88}}}, "structure": {"cell": {"a": 5.711, "c": 50.343}, "sites": [["Ba", "3a", 0, 0, 0], ["Ba", "6c", 0, 0, 0.1448], ["Ba", "6c", 0, 0, 0.2318], ["Ba", "6c", 0, 0, 0.3837], ["Fe", "3b", 0, 0, 0.5], ["Fe", "6c", 0, 0, 0.0742], ["Fe", "6c", 0, 0, 0.4481], ["Ge", "6c", 0, 0, 0.2994], ["O", "6c", 0, 0, 0.3334], ["O", "18h", 0.1485, 0.8515, 0.4773], ["O", "18h", 0.1651, 0.8349, 0.0955], ["O", "18h", 0.1668, 0.8332, 0.9528]], "relaxed_in": "r²SCAN+U (U = 2.5 eV on Fe)", "starting_structure": "a calculated one from the Open Quantum Materials Database"}, "ground_state": {"method": "r²SCAN+U", "program": "dft", "energy_above_hull_meV_per_atom": 12, "magnetic_order": "ferrimagnetic", "kind_of_order_is_decided_in_this_method": false}, "notes_on_the_results": {"notes": ["By Löwdin's projections, O2's p orbital along the axis of Vzz holds 1.48 electrons, and the two across it 1.73 each on average; O3's p orbital along the axis of Vzz holds 1.55 electrons, and the two across it 1.74 each on average; O4's p orbital along the axis of Vzz holds 1.55 electrons, and the two across it 1.76 each on average. These counts move charge from anions to cations, so they compare only between sites with like neighbours, and to about 0.03 electron. In our tests such counts followed large changes of a gradient, but not always those of about 10%.", "At Ba1, Ba2, Ba3, Ba4, Fe1, Fe2, Fe3 and Ge, a coarser mesh of k-points may change the gradient by up to a quarter, or by 0.04 × 10²¹ V/m² where it is small.", "At Fe1 the asymmetry comes out as 0.00. Only Vzz is given as a value, and it shows only that the gradient is near zero, since in a metal so small a one may be mostly the k-mesh's noise.", "The gradients are those of the magnetic state, whose order, uneven filling of the orbitals or slight distortion can give a site a gradient or an asymmetry that the structure's symmetry forbids. Where it makes a site's atoms differ, the largest is given. Vzz runs from +8.43 to +9.09 at O1, from −8.43 to +9.60 at O2, from +5.84 to +9.93 at O3, from +9.4 to +10.1 at O4, from +2.91 to +4.81 at Ba2, from +8.5 to +11.5 at Ba3, from −7.03 to −3.95 at Ba4, from +0.42 to +1.16 at Fe2, from −0.99 to +1.36 at Fe3 and from −8.19 to −6.52 at Ge. An NQR line leaves out the hyperfine field of that order, which would split it.", "The remaining notes are on the crystal's structure and ground state.", "The magnetic order is undecided, since the runs disagree on how the lowest states rank.", "In its magnetic order, a distortion shifts atoms by up to 0.06 Å, which is averaged out in the structure that is given.", "The electrons with a U may settle in several states, and this is the lowest that a search found in this cell.", "The ground state's Fermi level lies about 0.2 eV below a gap of about 0.8 eV, with 1 hole between them for every 34 atoms.", "The crystal comes out as a metal with its U, which suits insulators: a U favours moments, and an order of charges or orbitals that would open a gap can be missed."]}, "run_times": {"this_property": ["r²SCAN+U single point with electric field gradients, 2 runs (34 atoms, spin-polarised): 1.9 min (128 k-points) and 2.1 min (256 k-points) on 16 vCPUs.", "r²SCAN+U single point (34 atoms, 196 k-points, spin-polarised): 69 s on 16 vCPUs (AMD EPYC).", "Together these used 82 vCPU-minutes."]}}